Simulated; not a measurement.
{"formula": "Y2MgCo2", "space_group": "Immm", "property": "magnetic moments under pressure", "method": {"name": "r²SCAN, from cells of slightly less and more volume with the shape and atoms relaxed, at 0 K", "program": "dft", "known_error": "In our tests of r²SCAN on three strongly magnetic metals, the net moment's fall with pressure was within 12% of the measured one in two of them, but three times too small in YFe₂, and in 29 crystals whose d ln m/d ln V was 1 or more, another meta-GGA found no magnetic order in half, and typically differed by a factor of two in the rest."}, "notes": ["The remaining notes are on the crystal's structure and ground state.", "r²SCAN puts the magnetic metals Cr, Fe and Co too low in energy beside many of their compounds, so one that has been made can seem unstable, most of all where that element is among its competing phases.", "r²SCAN can give a metal moments that are too large, or that the real one lacks, and can choose the wrong order."], "caution": "The crystal's structure or ground state is in some doubt; see the notes after the results.", "values": {"log_moment_slope_with_log_volume": 2.12, "hydrostatic_bulk_modulus_GPa": 62.7}, "structure": {"cell": {"a": 4.242, "b": 5.686, "c": 8.379}, "sites": [["Y", "4i", 0, 0, 0.2942], ["Mg", "2b", 0, 0.5, 0.5], ["Co", "4g", 0, 0.3048, 0]], "relaxed_in": "r²SCAN", "starting_structure": "a calculated one from the Open Quantum Materials Database"}, "ground_state": {"method": "r²SCAN", "program": "dft", "energy_above_hull_meV_per_atom": 66, "magnetic_order": "antiferromagnetic"}, "notes_on_the_results": {"notes": ["With 2% less and more volume (steps of 0.02 in ln V), and the shape and atoms relaxed, in the same magnetic order, the pressure changes by +1.31 and −1.20 GPa, which is a bulk modulus of 62.7 GPa. Each 1% of volume changes a by 0.21%, b by 0.38% and c by 0.41%.", "The integral of the spin density's size, which is 0.80 μB per atom, changes by −4.37% when squeezed and by +4.12% when stretched, so d ln m/d ln V is 2.12.", "The remaining notes are on the crystal's structure and ground state.", "Another structure of this formula, one built by analogy with a form of Y₂Co₂Cd, in space group Cmmm, lies 62 meV per atom below the crystal.", "In its magnetic order, a distortion strains the crystal by up to 0.8%, which is averaged out in the structure that is given."]}, "run_times": {"this_property": ["r²SCAN relaxation in a fixed cell, 7 runs (10 atoms, 432 k-points, spin-polarised): from 33 s to 2.7 min (both of those: 3 steps) on 16 vCPUs, summing to 9.5 min."]}}